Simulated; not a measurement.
{"formula": "NiAl2O4", "space_group": "Cm", "property": "relaxed structure and formation energy", "method": {"name": "r²SCAN+U (U = 2.4 eV on Ni)", "program": "dft", "known_error": "On oxides and halides with a U in our tests, it missed measured formation enthalpies by 0.03 eV per atom and volumes by 1% on average. Its competing phases and elements may have used any of our builds. Put on one zero, their energies agreed within 0.13 meV per atom in nine of ten, but about one magnetic run in fifty ended in another state."}, "notes": ["A learned potential took the relaxation's first steps, and DFT finished it. No distortion of lower symmetry was looked for, except any that an order of spins or orbitals brings, so the crystal may be unstable against one.", "The hull is built from a list of measured and predicted phases of these elements, in the same method. Most of those were relaxed by a learned potential and then loosely by DFT, which in a few left the potential's cell as it was.", "The energies of the metals with a U, and of O₂, F₂ and Cl₂, each have a shift that is fitted to measured formation enthalpies.", "A label such as Ni1 counts that element's sites, in the structure's order.", "The formation energy is relative to Ni's fitted energy, fcc Al and O₂'s fitted energy.", "Its gap is called direct or indirect in the zone of the magnetic cell, which is twice as large as the crystal's primitive cell and folds its bands.", "In our tests on oxides of divalent Mn or Ni, the gap in r²SCAN with a U was mostly too narrow, by up to 1.8 eV.", "r²SCAN+U can choose the wrong magnetic order, or give one to a crystal that really has none."], "caution": "Some of these results are doubtful; see the notes after them.", "structure": {"cell": {"a": 9.906, "b": 5.709, "c": 18.808, "beta": 100.23}, "sites": [["Ni", "2a", 0, 0, 0], ["Ni", "2a", 0.0315, 0, 0.5958], ["Ni", "2a", 0.1212, 0, 0.875], ["Ni", "2a", 0.244, 0, 0.7508], ["Ni", "2a", 0.2861, 0, 0.3407], ["Ni", "2a", 0.4993, 0, 0.4992], ["Ni", "2a", 0.7543, 0, 0.2489], ["Ni", "2a", 0.8789, 0, 0.1252], ["Al", "2a", 0.2293, 0, 0.1585], ["Al", "2a", 0.3731, 0, 0.6221], ["Al", "2a", 0.4717, 0, 0.9083], ["Al", "2a", 0.5278, 0, 0.0907], ["Al", "2a", 0.6295, 0, 0.3719], ["Al", "2a", 0.721, 0, 0.6543], ["Al", "2a", 0.771, 0, 0.8438], ["Al", "2a", 0.9787, 0, 0.4047], ["Al", "4b", 0.0069, 0.2518, 0.2491], ["Al", "4b", 0.2499, 0.2502, 0.0004], ["Al", "4b", 0.2534, 0.2458, 0.4991], ["Al", "4b", 0.495, 0.2519, 0.7513], ["O", "2a", 0.0487, 0, 0.7005], ["O", "2a", 0.0688, 0, 0.1929], ["O", "2a", 0.1957, 0, 0.0594], ["O", "2a", 0.2032, 0, 0.5576], ["O", "2a", 0.3064, 0, 0.445], ["O", "2a", 0.3096, 0, 0.9415], ["O", "2a", 0.4404, 0, 0.8088], ["O", "2a", 0.4628, 0, 0.3071], ["O", "2a", 0.5513, 0, 0.6875], ["O", "2a", 0.5606, 0, 0.1871], ["O", "2a", 0.6899, 0, 0.0572], ["O", "2a", 0.696, 0, 0.5569], ["O", "2a", 0.804, 0, 0.9412], ["O", "2a", 0.8102, 0, 0.4383], ["O", "2a", 0.9289, 0, 0.8085], ["O", "2a", 0.9503, 0, 0.3077], ["O", "4b", 0.0731, 0.2528, 0.9411], ["O", "4b", 0.0775, 0.2598, 0.436], ["O", "4b", 0.1752, 0.2708, 0.3107], ["O", "4b", 0.1713, 0.255, 0.809], ["O", "4b", 0.3196, 0.2393, 0.6862], ["O", "4b", 0.3302, 0.2464, 0.1914], ["O", "4b", 0.4212, 0.2314, 0.5618], ["O", "4b", 0.4263, 0.2475, 0.0576]], "relaxed_in": "r²SCAN+U (U = 2.4 eV on Ni)", "before_relaxation": {"source": "a calculated one from the Materials Project", "space_group": "Cm", "cell": {"a": 9.995, "b": 5.759, "c": 18.966, "beta": 100.16}, "sites": [["Ni", "2a", 0, 0, 0], ["Ni", "2a", 0.0303, 0, 0.5953], ["Ni", "2a", 0.1236, 0, 0.8749], ["Ni", "2a", 0.2471, 0, 0.7507], ["Ni", "2a", 0.281, 0, 0.3408], ["Ni", "2a", 0.4981, 0, 0.4995], ["Ni", "2a", 0.7506, 0, 0.2493], ["Ni", "2a", 0.8761, 0, 0.1253], ["Al", "2a", 0.226, 0, 0.1586], ["Al", "2a", 0.3738, 0, 0.6221], ["Al", "2a", 0.4735, 0, 0.9083], ["Al", "2a", 0.5259, 0, 0.0906], ["Al", "2a", 0.6251, 0, 0.3721], ["Al", "2a", 0.7234, 0, 0.6546], ["Al", "2a", 0.7735, 0, 0.8438], ["Al", "2a", 0.9757, 0, 0.4049], ["Al", "4b", 0.0027, 0.2522, 0.2492], ["Al", "4b", 0.2499, 0.2502, 0.0003], ["Al", "4b", 0.2518, 0.2452, 0.4994], ["Al", "4b", 0.4982, 0.2521, 0.7514], ["O", "2a", 0.0518, 0, 0.7004], ["O", "2a", 0.0652, 0, 0.193], ["O", "2a", 0.195, 0, 0.0594], ["O", "2a", 0.2026, 0, 0.5585], ["O", "2a", 0.3044, 0, 0.4451], ["O", "2a", 0.3112, 0, 0.9416], ["O", "2a", 0.4431, 0, 0.8088], ["O", "2a", 0.4577, 0, 0.3074], ["O", "2a", 0.5535, 0, 0.6874], ["O", "2a", 0.5568, 0, 0.1872], ["O", "2a", 0.6884, 0, 0.0572], ["O", "2a", 0.6945, 0, 0.5571], ["O", "2a", 0.8047, 0, 0.9412], ["O", "2a", 0.8072, 0, 0.4382], ["O", "2a", 0.9319, 0, 0.8087], ["O", "2a", 0.9459, 0, 0.308], ["O", "4b", 0.0739, 0.2517, 0.941], ["O", "4b", 0.0747, 0.2592, 0.4365], ["O", "4b", 0.1705, 0.2711, 0.3108], ["O", "4b", 0.1744, 0.2546, 0.809], ["O", "4b", 0.3222, 0.2397, 0.6865], ["O", "4b", 0.3261, 0.2473, 0.1917], ["O", "4b", 0.4197, 0.2319, 0.5618], ["O", "4b", 0.4255, 0.2488, 0.0579]]}}, "values": {"formation_energy_eV_per_atom": -2.758, "energy_above_hull_meV_per_atom": 36, "band_gap_eV": 2.87, "gap_is_direct": true, "least_direct_gap_eV": 2.87, "density_g_per_cm3": 4.48, "volume_Å3_per_atom": 9.35, "magnetic_order": "antiferromagnetic", "kind_of_order_is_decided_in_this_method": true, "net_moment_μB_per_formula_unit": 0.0, "dimensions_of_bonding": 3, "is_polar": true, "nearest_neighbours_Å": {"Al–O": 1.77, "Ni–O": 1.92}, "neighbours": {"Ni1, Ni3, Ni4, Ni6, Ni7 and Ni8": "6 O at 2.00 to 2.08 Å [NiO₆ octahedron, angles 81 to 98°]", "Ni2 and Ni5": "4 O at 1.92 to 1.96 Å [NiO₄ tetrahedron, angles 104 to 116°]", "Al1, Al3, Al4 and Al7": "4 O at 1.77 to 1.84 Å [AlO₄ tetrahedron, angles 104 to 111°]", "Al2, Al5, Al9, Al10, Al11 and Al12": "6 O at 1.84 to 2.01 Å [AlO₆ octahedron, angles 82 to 96°]", "Al6 and Al8": "4 O at 1.80 to 1.90 Å [AlO₄ tetrahedron]", "O1, O5, O19 and O23": "2 Al at 1.84 to 1.86 Å and 2 Ni at 1.92 to 2.01 Å", "O2, O3, O4, O6, O7, O10, O11, O12, O13, O15, O16, O18 and O21": "3 Al at 1.79 to 1.97 Å and 1 Ni at 1.96 to 2.08 Å", "O8": "3 Al (1 at 1.87 and 2 at 1.89 Å) and 1 Ni at 1.96 Å", "O9 and O14": "4 Al at 1.89 to 2.01 Å", "O17, O20, O22 and O24": "2 Al at 1.77 to 1.90 Å and 2 Ni at 2.02 to 2.03 Å"}, "shortest_distances_of_other_pairs_Å": {"Al–Al": 2.79, "Ni–Al": 2.81, "Ni–Ni": 2.82}, "lowest_mixture_of_other_formulas": [{"formula": "Al2O3", "space_group": "R-3c", "share_of_atoms": 0.714, "formation_energy_eV_per_atom": -3.397, "structure_is_from": "the Materials Project"}, {"formula": "NiO", "space_group": "Fm-3m", "share_of_atoms": 0.286, "formation_energy_eV_per_atom": -1.234, "structure_is_from": "the Materials Project"}], "energy_above_that_mixture_meV_per_atom": 21}, "measured": ["Measured on NiAl2O4 (spinel, Fd-3m): density 4.5 g/cm³ (X-ray density).", "Measured on NiAl2O4 (spinel, Fd-3m): density 4.51 g/cm³ (X-ray density).", "Measured on NiAl2O4 (Fd-3m): formation enthalpy -1915.9 kJ/mol, or -2.8367 eV/atom (298 K).", "Measured on NiAl2O4 (Fd-3m): formation enthalpy -459.25 kcal/mol, or -2.845 eV/atom (298 K).", "Measured on NiAl2O4 (Fd-3m): formation enthalpy -1915.9 kJ/mol (298 K).", "Measured on NiAl2O4 (spinel, Fd-3m): optical gap 3.34 eV (ceramic, 298 K, direct-transition plot, UV-Vis absorption)."], "notes_on_the_results": {"notes": ["Through its 4 to 6 O, each Ni shares edges with 0 to 2 Ni and 0 to 6 Al, and corners with 0 to 3 Ni (Ni–O–Ni 113 to 118°) and 3 to 9 Al. Through its 4 to 6 O, each Al shares edges with 0 to 4 Ni and 0 to 4 Al, and corners with 0 to 6 Ni and 3 to 9 Al (Al–O–Al 123 to 129°).", "The crystal lies 36 meV per atom above another structure of this formula, one from OQMD in space group P4_122. That structure has a formation energy of −2.794 eV per atom and 9.3 Å³ per atom, and is listed with 28 atoms in its primitive cell. On its own mesh of k-points, that structure's gap is 3.7 eV in r²SCAN+U (a full calculation may find another magnetic order, and a gap that differs by about 1 eV).", "Another structure of this formula, one from the Materials Project in space group C2/c, lies 25 meV per atom above the crystal.", "Occupations of the d shells' natural orbitals, out of 1 for each spin, with U = 2.4 eV on Ni: Ni1, majority 1.00 × 5 and minority 1.00 × 2, 0.99, 0.16, 0.15; Ni2, majority 1.00 × 2, 0.99 × 3 and minority 1.00 × 2, 0.99, 0.13, 0.12; Ni3, majority 1.00 × 5 and minority 1.00 × 2, 0.99, 0.16, 0.15; Ni4, majority 1.00 × 4, 0.99 and minority 1.00 × 3, 0.16, 0.15. Other sites are left out.", "The electrons with a U may settle in several states, and this is the lowest that a search found in this cell."]}, "run_times": {"relaxation_and_ground_state": ["The learned potential PET-OMat, first guess at the structure, which DFT may not use (56 atoms): 24 s on 4 vCPUs (AMD EPYC).", "r²SCAN+U single point, 66 runs (spin-polarised): from 17 s (56 atoms, 16 k-points, light settings) to 4.5 min (112 atoms, 49 k-points) on 16 vCPUs, summing to 44 min.", "r²SCAN+U single point (56 atoms, 16 k-points, light settings): 26 s on 4 vCPUs (AMD EPYC).", "r²SCAN+U search for the lowest filling of the orbitals, 2 runs (spin-polarised, light settings): 2.1 min (112 atoms, 6 k-points) and 2.9 min (56 atoms, 9 k-points) on 16 vCPUs (AMD EPYC).", "r²SCAN+U relaxation, 4 runs (spin-polarised, 5 steps): from 40 s (56 atoms, 16 k-points) to 1.8 min (112 atoms, 16 k-points) on 16 vCPUs (AMD EPYC), summing to 4.9 min.", "r²SCAN+U single point with band energies, 2 runs (112 atoms, 49 k-points, spin-polarised): 5.0 min (bands at 34 k-points) and 6.0 min (bands at 40 k-points) on 16 vCPUs (AMD EPYC).", "Together these used 17 vCPU-hours."]}}